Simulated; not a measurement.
{"formula": "KPdF5", "space_group": "C2/c", "property": "spin–orbit splittings at the band edges", "method": {"name": "r²SCAN with spin–orbit coupling", "program": "dft", "known_error": "In our tests on 11 semiconductors with no atom heavier than tellurium, r²SCAN's split-off energies were typically 5% under the measured ones (in Carrier and Wei, arXiv:cond-mat/0403409), while its gaps are usually too narrow, and its spin splittings have had only one test against measurement (Sakano et al., arXiv:1205.3005)."}, "notes": ["The bands, and so the gap, were made self-consistent with spin–orbit coupling, with no atom moved.", "The crystal has an inversion, which with time reversal keeps every level twofold, so no band's spins are split.", "Coordinates of k are in the reciprocal axes of the conventional cell."], "caution": "The crystal's structure or ground state is in some doubt; see the notes after the results.", "values": {"r²SCAN_gap_without_the_coupling_eV": 1.07, "r²SCAN_gap_with_the_coupling_eV": 1.07, "valence_top_at": "zone-boundary point k = (0, 1, 0)", "conduction_bottom_at": "Γ", "valence_spin_splitting_meV": 0, "valence_spin_splitting_coefficient_α_eV_Å": 0, "conduction_spin_splitting_meV": 0, "conduction_spin_splitting_coefficient_α_eV_Å": 0}, "structure": {"cell": {"a": 8.913, "b": 10.49, "c": 6.747, "beta": 128.31}, "sites": [["K", "4e", 0, 0.1253, 0.25], ["Pd", "4c", 0.25, 0.25, 0], ["F", "4e", 0, 0.6729, 0.25], ["F", "8f", 0.149, 0.0917, 0.0075], ["F", "8f", 0.2392, 0.3044, 0.2608]], "relaxed_in": "r²SCAN", "starting_structure": "a calculated one from the Alexandria database"}, "ground_state": {"method": "r²SCAN", "program": "dft", "energy_above_hull_meV_per_atom": 34, "magnetic_order": "none"}, "notes_on_the_results": {"notes": ["Without the coupling, neither edge is a threefold level that lies clear of the other bands, so no split-off energy is given.", "The remaining notes are on the crystal's structure and ground state.", "The crystal lies 34 meV per atom above another structure of this formula, one built by analogy in space group P2_12_12_1.", "In our tests on compounds of Rh, Ir, Pd, Pt or Au with oxygen or a halogen, so narrow a gap in r²SCAN was typically 45 to 65% narrower than HSE06's, which may itself be too wide."]}, "run_times": {"this_property": ["r²SCAN+SOC single point with band energies (14 atoms, 45 k-points, with a search for the band edges over many further k-points): 20 s on 16 vCPUs (Intel Xeon)."]}}